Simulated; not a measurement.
{"material": "WPt2", "structure_type": "space group Immm", "space_group": "Immm (71)", "method": "Plane-wave PAW DFT, on a perfect, fully ordered crystal. r²SCAN, PBEsol and RPBE each relaxed it at 0 K within its space group, and searched its primitive cell for a lower electronic or magnetic state. Each keeps its own lattice. The main method is r²SCAN, whose lattice and moments any further method takes, with no such search. Spin–orbit coupling is left out unless it's named. Each film or square line is a flawless single crystal at 295 K, with the bulk's bands, and with walls that are assumed to scatter every electron diffusely. Grain boundaries, liners, surface states and confinement are left out, so the narrowest widths only show that model's limit. It's solved in the relaxation-time approximation, in which each state takes the transport time of the nearest patch of the Fermi surface in the bulk's full Boltzmann solution for scattering by phonons. A mean is over 192 evenly spread orientations, as for long grains in series.", "lab_check": "This model passed its lab check on elemental metals' films. With diffuse faces the main method differed from 16 measured rises in resistivity of thin single-crystal films, of 6 elemental metals and nearly all from one laboratory, by 39% on average (12 too low), where our limit for passing is 50%, and gave about half of the one magnet's. It differed from 12 less certain values by a factor of 1.5 on average. An earlier study of this model missed a stricter limit on more films. Lines are unchecked. No compound has a firm check.", "conventional_cell_by_method": {"r²SCAN": {"a_A": 2.7729, "b_A": 3.9561, "c_A": 8.2997}, "PBEsol": {"a_A": 2.7607, "b_A": 3.9381, "c_A": 8.2623}, "RPBE": {"a_A": 2.8081, "b_A": 3.9936, "c_A": 8.3959}}, "primitive_cell_in_r²SCAN": {"vectors_A": [[-1.3865, 1.978, 4.1499], [1.3865, -1.978, 4.1499], [1.3865, 1.978, -4.1499]], "fractional_sites": [["W", 0.0, 0.0, 0.0], ["Pt", 0.3368, 0.3368, 0.0], ["Pt", 0.6632, 0.6632, 0.0]]}, "largest_difference_from_a_fuller_solution_on_the_Cartesian_axes_at_5_to_20_nm_percent": {"r²SCAN": 5.7, "PBEsol": 5.7, "RPBE": 5.5, "r²SCAN with spin–orbit coupling": 6.5}, "widths_nm": [2, 3, 4, 5, 7, 10, 15, 20, 30, 50], "mean_resistivity_uohm_cm": {"r²SCAN": {"bulk": 22.4, "film": [53.6, 44.1, 39.0, 35.9, 32.1, 29.1, 26.8, 25.7, 24.5, 23.6], "line": [87.7, 66.3, 55.5, 48.9, 41.3, 35.5, 31.0, 28.7, 26.5, 24.8]}, "PBEsol": {"bulk": 19.2, "film": [48.8, 39.7, 34.9, 31.9, 28.3, 25.6, 23.4, 22.2, 21.2, 20.3], "line": [81.9, 61.3, 50.9, 44.5, 37.2, 31.7, 27.3, 25.2, 23.1, 21.5]}, "RPBE": {"bulk": 23.9, "film": [55.7, 45.9, 40.7, 37.5, 33.6, 30.7, 28.3, 27.1, 26.0, 25.1], "line": [90.1, 68.4, 57.4, 50.7, 42.9, 37.1, 32.5, 30.3, 28.0, 26.3]}, "r²SCAN with spin–orbit coupling": {"bulk": 29.1, "film": [65.9, 54.5, 48.4, 44.7, 40.2, 36.8, 34.1, 32.8, 31.5, 30.5], "line": [106.0, 80.4, 67.6, 59.8, 50.9, 44.1, 38.9, 36.3, 33.8, 31.8]}}, "least_and_most_of_the_orientations_tried_in_r²SCAN_uohm_cm": {"film": {"5 nm": [11.5, 62.9], "10 nm": [10.2, 50.4], "20 nm": [9.5, 43.9]}, "line": {"5 nm": [15.4, 86.3], "10 nm": [12.1, 62.1], "20 nm": [10.5, 49.6]}}, "by_top_face_in_r²SCAN_uohm_cm": {"(001), with the current along [100]": {"film": {"5 nm": 11.5, "10 nm": 10.2, "20 nm": 9.5}, "line": {"5 nm": 15.4, "10 nm": 12.1, "20 nm": 10.5}}, "(001), with the current at right angles to [100]": {"film": {"5 nm": 30.0, "10 nm": 25.2, "20 nm": 22.8}, "line": {"5 nm": 46.4, "10 nm": 33.2, "20 nm": 26.6}}, "(100), with the current along [010]": {"film": {"5 nm": 37.0, "10 nm": 28.7, "20 nm": 24.5}, "line": {"5 nm": 46.5, "10 nm": 33.2, "20 nm": 26.6}}, "(100), with the current at right angles to [010]": {"film": {"5 nm": 62.6, "10 nm": 50.4, "20 nm": 43.9}, "line": {"5 nm": 86.3, "10 nm": 62.0, "20 nm": 49.6}}, "(010), with the current along [100]": {"film": {"5 nm": 13.2, "10 nm": 11.0, "20 nm": 9.88}, "line": {"5 nm": 15.4, "10 nm": 12.1, "20 nm": 10.5}}, "(010), with the current at right angles to [100]": {"film": {"5 nm": 62.9, "10 nm": 50.2, "20 nm": 43.7}, "line": {"5 nm": 86.3, "10 nm": 62.1, "20 nm": 49.6}}, "(110), with the current along [1-11]": {"film": {"5 nm": 53.4, "10 nm": 43.1, "20 nm": 37.6}, "line": {"5 nm": 74.2, "10 nm": 52.8, "20 nm": 42.2}}, "(110), with the current at right angles to [1-11]": {"film": {"5 nm": 36.6, "10 nm": 29.4, "20 nm": 25.7}, "line": {"5 nm": 45.9, "10 nm": 34.1, "20 nm": 27.9}}, "(101), with the current along [010]": {"film": {"5 nm": 36.7, "10 nm": 28.5, "20 nm": 24.4}, "line": {"5 nm": 46.6, "10 nm": 33.3, "20 nm": 26.7}}, "(101), with the current at right angles to [010]": {"film": {"5 nm": 60.7, "10 nm": 47.5, "20 nm": 40.9}, "line": {"5 nm": 81.4, "10 nm": 58.0, "20 nm": 46.0}}, "(011), with the current along [100]": {"film": {"5 nm": 12.9, "10 nm": 10.8, "20 nm": 9.81}, "line": {"5 nm": 15.4, "10 nm": 12.1, "20 nm": 10.5}}, "(011), with the current at right angles to [100]": {"film": {"5 nm": 54.8, "10 nm": 44.5, "20 nm": 39.3}, "line": {"5 nm": 78.1, "10 nm": 56.0, "20 nm": 44.9}}, "(111), with the current along [1-10]": {"film": {"5 nm": 27.7, "10 nm": 22.3, "20 nm": 19.5}, "line": {"5 nm": 35.3, "10 nm": 25.9, "20 nm": 21.2}}, "(111), with the current at right angles to [1-10]": {"film": {"5 nm": 59.4, "10 nm": 47.9, "20 nm": 41.7}, "line": {"5 nm": 82.9, "10 nm": 59.1, "20 nm": 47.1}}}, "mean_resistivity_of_a_10_nm_line": {"range_across_methods_as_percent_of_their_mean": 34.0, "over_copper's_in_the_same_functional": {"r²SCAN": 4.37, "PBEsol": 3.94, "RPBE": 4.27, "r²SCAN with spin–orbit coupling": 5.43}}, "mean_resistivity_of_a_5_nm_line": {"range_across_methods_as_percent_of_their_mean": 30.0, "over_copper's_in_the_same_functional": {"r²SCAN": 3.37, "PBEsol": 3.1, "RPBE": 3.28, "r²SCAN with spin–orbit coupling": 4.12}}, "run_times": ["relaxation of the crystal, with no result as it ran out of memory: 447 s on 32 vCPUs (AMD EPYC).", "r²SCAN relaxation of the crystal, with a search for lower electronic states, in the DFT code (3 atoms): 80 s on one H100.", "PBEsol relaxation of the crystal, with a search for lower electronic states, in the DFT code (3 atoms): 283 s on 32 vCPUs (AMD EPYC).", "RPBE relaxation of the crystal, with a search for lower electronic states, in the DFT code (3 atoms): 205 s on 32 vCPUs (AMD EPYC).", "r²SCAN phonons and phonon-limited resistivity, in the DFT code (3 atoms): 2,490 s on 32 vCPUs (AMD EPYC).", "PBEsol phonons and phonon-limited resistivity, in the DFT code (3 atoms): 115 s on one H100.", "RPBE phonons and phonon-limited resistivity, in the DFT code (3 atoms): 2,301 s on 32 vCPUs (AMD EPYC 9755).", "r²SCAN with spin–orbit coupling phonons and phonon-limited resistivity, in the DFT code (3 atoms): 21,490 s on 32 vCPUs (AMD EPYC)."]}